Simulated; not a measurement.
{"formula": "Bi2(SeO3)2(SeO4)", "space_group": "C2/c", "property": "Seebeck coefficient against doping and temperature", "of": {"carriers": "electrons"}, "method": {"name": "Boltzmann equation at a constant relaxation time, on HSE06's bands with spin–orbit coupling, as our own script fitted them to its levels and r²SCAN's", "program": "The DFT code and BoltzTraP2 26.3.1"}, "notes": ["BoltzTraP2 interpolated the bands from 98 k-points that symmetry leaves distinct, and misses further points near the edges by about 4 meV.", "Each mass is that of one parabolic band with as many electrons and the same conductivity or Seebeck coefficient.", "The values without an axis are for grains of all orientations side by side. In so low a symmetry the axes are the conductivity's principal ones, which are found anew at each doping and temperature.", "While one sign of carrier conducts, the coefficient depends on how the relaxation time changes with energy, and not on its length. The second set of values has scattering in proportion to the density of states, which in doped crystals missed measurements by more, nearly always falling short, and sometimes had the wrong sign.", "Doping only moves the Fermi level in the static crystal's bands, which is crude at 10²¹ per cm³. Phonon drag and polarons are left out, and whether the crystal can be so doped or so heated isn't calculated.", "The remaining notes are on the crystal's structure and ground state.", "With spin–orbit coupling a gap in r²SCAN is usually too narrow, so it needn't be nearer the real one than the gap without."], "caution": "Some of these results are doubtful; see the notes after them.", "values": {"net_doping_per_cm3": [1e+18, 1e+19, 1e+20, 1e+21], "seebeck_coefficient_microvolt_per_K": {"300 K": [-653, -455, -260, -80], "600 K": [-738, -540, -342, -153], "900 K": [-787, -588, -390, -199]}, "seebeck_coefficient_with_scattering_by_density_of_states_microvolt_per_K": {"300 K": [-594, -396, -202, -39], "600 K": [-703, -505, -309, -131], "900 K": [-765, -567, -370, -184]}, "seebeck_coefficient_by_axis_microvolt_per_K": {"best conducting": {"300 K": [-653, -455, -259, -78], "600 K": [-729, -531, -333, -141], "900 K": [-778, -580, -382, -191]}, "second": {"300 K": [-654, -456, -261, -90], "600 K": [-755, -557, -360, -176], "900 K": [-799, -601, -403, -208]}, "third": {"300 K": [-654, -456, -260, -72], "600 K": [-734, -536, -339, -149], "900 K": [-787, -589, -391, -201]}}, "conductivity_over_relaxation_time_1e18_per_ohm_m_s": {"300 K": [0.0064, 0.063, 0.59, 3.6], "600 K": [0.003, 0.03, 0.29, 2.3], "900 K": [0.0022, 0.022, 0.21, 1.9]}, "conductivity_over_relaxation_time_by_axis_1e18_per_ohm_m_s": {"best conducting": {"300 K": [0.0094, 0.093, 0.87, 5.3], "600 K": [0.0043, 0.043, 0.42, 3.2], "900 K": [0.003, 0.03, 0.29, 2.5]}, "second": {"300 K": [0.0051, 0.05, 0.47, 2.8], "600 K": [0.0026, 0.026, 0.25, 2.1], "900 K": [0.002, 0.02, 0.2, 1.8]}, "third": {"300 K": [0.0047, 0.047, 0.44, 2.7], "600 K": [0.0022, 0.022, 0.21, 1.6], "900 K": [0.0016, 0.016, 0.15, 1.3]}}, "fermi_level_above_the_conduction_band_bottom_eV": {"300 K": [-0.15, -0.08, -0.02, 0.05], "600 K": [-0.36, -0.24, -0.12, 0.02], "900 K": [-0.58, -0.4, -0.22, -0.03]}, "conductivity_mass_in_electron_masses": {"300 K": [4.4, 4.4, 4.7, 7.9], "600 K": [9.3, 9.3, 9.6, 12], "900 K": [13, 13, 13, 15]}, "seebeck_mass_in_electron_masses": {"300 K": [3.5, 3.5, 3.4, 2.8], "600 K": [3.3, 3.3, 3.3, 3.1], "900 K": [3.2, 3.2, 3.2, 3.2]}, "highest_power_factor_over_relaxation_time_1e10_W_per_m_K2_s": {"300 K": 4.6, "600 K": 5.7, "900 K": 7.4}, "doping_at_that_power_factor_per_cm3": {"300 K": 2e+20, "600 K": 6e+20, "900 K": 1e+21}, "seebeck_coefficient_at_that_power_factor_microvolt_per_K": {"300 K": -191, "600 K": -192, "900 K": -199}, "gap_of_these_bands_eV": 4.46}, "structure": {"cell": {"a": 15.994, "b": 7.568, "c": 8.089, "beta": 112.99}, "sites": [["Bi", "8f", 0.18, 0.1536, 0.1505], ["Se", "4e", 0, 0.8911, 0.25], ["Se", "8f", 0.1261, 0.4271, 0.4675], ["O", "8f", 0.0196, 0.2282, 0.9318], ["O", "8f", 0.0927, 0.0121, 0.305], ["O", "8f", 0.1294, 0.3747, 0.2654], ["O", "8f", 0.1914, 0.2711, 0.6112], ["O", "8f", 0.2053, 0.3995, 0.0185]], "relaxed_in": "r²SCAN", "starting_structure": "a measured one from the Crystallography Open Database"}, "ground_state": {"method": "r²SCAN", "program": "dft", "energy_above_hull_meV_per_atom": 0, "magnetic_order": "none"}, "notes_on_the_results": {"notes": ["The bands are r²SCAN's, corrected by a fit to HSE06's own levels at 48 k-points. Near the edges the fit misses a point that is left out of it by about 8 meV, on average.", "The bands have a gap of 4.46 eV, against a gap of 3.62 eV in r²SCAN with spin–orbit coupling.", "Within 0.3 eV of their bottom, the conduction bands have minima at a point near k = (0.8, 0, −0.19) (2 valleys), at the zone-boundary point k = (1, 0, 0) (one valley, 0.09 eV higher) and at a point near k = (1, 0.3, 0) (2 valleys, 0.25 eV higher). Here k is in the reciprocal axes of the conventional cell. Valleys with a barrier of under 15 meV between them count as one.", "The highest power factor is sought among the dopings of 10¹⁷ to 10²¹ per cm³ that give the coefficient the carriers' own sign, and leave the Fermi level within 0.5 eV of the gap. At 900 K it is still rising at one of those limits.", "The remaining notes are on the crystal's structure and ground state.", "The ground state's band edges weren't searched for again with spin–orbit coupling, so its gap with that may be too wide.", "Without spin–orbit coupling, a wide gap in r²SCAN of an oxide of Bi is typically within about 10% of the measured edge of absorption."], "on_the_method": {"known_error": "In our only tests with gaps over 1 eV in r²SCAN, on three oxides and TiCoSb, whose gaps reach 2.2 eV, it fell short of all 14 measured coefficients, typically by a third."}}, "run_times": {"this_property": ["r²SCAN+SOC single point with band energies, 7 runs (30 atoms, 3×3×3 k-mesh): from 23 s (bands at 5 k-points) to 74 s (bands at 42 k-points) on 16 vCPUs, summing to 4.8 min.", "Gaussian-process model of a hybrid's correction to the bands, 4 runs: 1 to 3 s each on 4 vCPUs (AMD EPYC), summing to 8 s.", "HSE06+SOC single point with band energies, 7 runs (30 atoms, 12 k-points, bands at 6 k-points, light settings): 2.6 to 3.2 min each on 32 vCPUs (AMD EPYC), summing to 20 min.", "BoltzTraP2, band interpolation and Boltzmann transport (30 atoms, 16 bands, 98 irreducible k-points): 5 s on 4 vCPUs (AMD EPYC).", "BoltzTraP2, band interpolation and search for valleys (30 atoms, 16 bands, 98 irreducible k-points): 2 s on 4 vCPUs (Intel Xeon).", "Together these used 12 vCPU-hours."]}}